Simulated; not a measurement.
{"formula": "ZnO", "space_group": "P6_3mc", "property": "Seebeck coefficient against doping and temperature", "of": {"carriers": "electrons"}, "method": {"name": "Boltzmann equation at a constant relaxation time, on HSE06's bands with spin–orbit coupling, as our own script fitted them to its levels and r²SCAN's", "program": "The DFT code and BoltzTraP2 26.3.1", "known_error": "In our only tests with gaps over 1 eV in r²SCAN, on three oxides and TiCoSb, whose gaps reach 2.2 eV, it fell short of all 14 measured coefficients, typically by a third."}, "notes": ["BoltzTraP2 interpolated the bands from 105 k-points that symmetry leaves distinct, and misses further points near the edges by about 1 meV.", "Each mass is that of one parabolic band with as many electrons and the same conductivity or Seebeck coefficient.", "The values without an axis are for grains of all orientations side by side.", "While one sign of carrier conducts, the coefficient depends on how the relaxation time changes with energy, and not on its length. The second set of values has scattering in proportion to the density of states, which in doped crystals missed measurements by more, nearly always falling short, and sometimes had the wrong sign.", "The highest power factor is sought among the dopings of 10¹⁷ to 10²¹ per cm³ that give the coefficient the carriers' own sign, and leave the Fermi level within 0.5 eV of the gap.", "Doping only moves the Fermi level in the static crystal's bands, which is crude at 10²¹ per cm³. Phonon drag and polarons are left out, and whether the crystal can be so doped or so heated isn't calculated.", "The remaining notes are on the crystal's structure and ground state.", "The gap of an oxide of Zn, Cd, In or tetravalent Sn in r²SCAN is often half the real one."], "caution": "Some of these results are doubtful; see the notes after them.", "structure": {"cell": {"a": 3.236, "c": 5.21}, "sites": [["Zn", "2b", "1/3", "2/3", 0], ["O", "2b", "1/3", "2/3", 0.3798]], "relaxed_in": "r²SCAN", "starting_structure": "a measured one from the Crystallography Open Database"}, "values": {"net_doping_per_cm3": [1e+18, 1e+19, 1e+20, 1e+21], "seebeck_coefficient_microvolt_per_K": {"300 K": [-316, -138, -37, null], "600 K": [-406, -216, -72, null], "900 K": [-461, -267, -104, null]}, "seebeck_coefficient_with_scattering_by_density_of_states_microvolt_per_K": {"300 K": [-267, -100, -19, null], "600 K": [-355, -169, -41, null], "900 K": [-408, -216, -63, null]}, "seebeck_coefficient_by_axis_microvolt_per_K": {"a": {"300 K": [-316, -138, -37, null], "600 K": [-406, -216, -72, null], "900 K": [-461, -267, -104, null]}, "c": {"300 K": [-316, -138, -37, null], "600 K": [-406, -216, -72, null], "900 K": [-461, -267, -104, null]}}, "conductivity_over_relaxation_time_1e18_per_ohm_m_s": {"300 K": [0.11, 1.1, 9.5, null], "600 K": [0.11, 1.0, 9.4, null], "900 K": [0.1, 1.0, 9.2, null]}, "conductivity_over_relaxation_time_by_axis_1e18_per_ohm_m_s": {"a": {"300 K": [0.11, 1.1, 9.4, null], "600 K": [0.1, 1.0, 9.3, null], "900 K": [0.1, 0.99, 9.1, null]}, "c": {"300 K": [0.11, 1.1, 9.7, null], "600 K": [0.11, 1.1, 9.6, null], "900 K": [0.1, 1.0, 9.4, null]}}, "fermi_level_above_the_conduction_band_bottom_eV": {"300 K": [-0.03, 0.06, 0.29, null], "600 K": [-0.11, 0.02, 0.28, null], "900 K": [-0.22, -0.03, 0.27, null]}, "conductivity_mass_in_electron_masses": {"300 K": [0.26, 0.26, 0.3, null], "600 K": [0.27, 0.27, 0.3, null], "900 K": [0.28, 0.28, 0.31, null]}, "seebeck_mass_in_electron_masses": {"300 K": [0.25, 0.25, 0.27, null], "600 K": [0.25, 0.26, 0.27, null], "900 K": [0.26, 0.26, 0.27, null]}, "highest_power_factor_over_relaxation_time_1e10_W_per_m_K2_s": {"300 K": 2.0, "600 K": 5.7, "900 K": 10}, "doping_at_that_power_factor_per_cm3": {"300 K": 1e+19, "600 K": 3e+19, "900 K": 6e+19}, "seebeck_coefficient_at_that_power_factor_microvolt_per_K": {"300 K": -130, "600 K": -131, "900 K": -136}, "gap_of_these_bands_eV": 2.52}, "ground_state": {"method": "r²SCAN", "program": "dft", "energy_above_hull_meV_per_atom": 0, "magnetic_order": "none"}, "notes_on_the_results": {"notes": ["The bands are r²SCAN's, corrected by a fit to HSE06's own levels at 72 k-points. Near the edges the fit misses a point that is left out of it by about 2 meV, on average.", "The bands have a gap of 2.52 eV, against a gap of 1.22 eV in r²SCAN with spin–orbit coupling.", "Within 0.3 eV of their bottom, the conduction bands have minima at Γ (one valley).", "A null Seebeck coefficient at one doping is where the Fermi level would lie over 0.5 eV beyond the gap, which wasn't calculated."]}, "run_times": {"this_property": ["r²SCAN+SOC single point with band energies, 4 runs (4 atoms, 245 k-points): from 8 s (bands at 13 k-points) to 19 s (bands at 76 k-points) on 4 vCPUs, summing to 54 s.", "Gaussian-process model of a hybrid's correction to the bands, 3 runs: 1 to 2 s each on 4 vCPUs (AMD EPYC), summing to 5 s.", "HSE06+SOC single point with band energies, 2 runs (4 atoms, 196 k-points, light settings): 2.3 min (bands at 20 k-points) and 5.3 min (bands at 28 k-points) on 16 vCPUs (AMD EPYC).", "BoltzTraP2, band interpolation and Boltzmann transport (4 atoms, 12 bands, 105 irreducible k-points): 11 s on 4 vCPUs (AMD EPYC).", "BoltzTraP2, band interpolation and search for valleys (4 atoms, 12 bands, 105 irreducible k-points): 7 s on 4 vCPUs (AMD EPYC).", "Together these used 2.1 vCPU-hours."]}}